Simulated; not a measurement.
{"subject": "A step of wet etching: the Si–O bond of Si(CH₃)(OH)₂–OSiH₃, attacked in water by water, helped by H₃PO₄, with 3 further water molecules", "context": "The cluster is a free molecule that stands for one site of a low-k organosilicate, with no lattice to hold it. The etchant is met in hot phosphoric acid. Clusters and etchants are crossed systematically, so this needn't be a workable etch, and one step's rate isn't a film's etch rate.", "cluster_smiles": "C[Si:1](O)(O)[O:2][SiH3]", "etchant_smiles": "[OH2:3].OP(O)(O)=O", "numbered_atoms": "1 is the centre, 2 leaves it, and 3 or an atom like it attacks. Protons on N, O, S and halogens are free to move, so the names are of the starting forms.", "total_charge": 0, "method": {"search": "A learned potential (OrbMol-v2), with a correction for the solvent that we fitted to DFT, searched at random for the complexes, intermediates and saddles, with protons passing directly or by way of the other molecules. It kept only paths on which the named etchant breaks the named bond, though a water may bind the centre too, and which leave the cluster's other bonds whole. So an attack by another of the molecules, on another bond or on a capping group may be faster. Most of that search ran on a quicker network that we taught to copy the potential, which then refined the lowest. All structures are closed shells, so no path by way of radicals, or of the solid's own electrons and holes, was searched.", "structures_and_vibrations": "B3LYP-D4 in PySCF, in a C-PCM continuum of water with SMD's radii (but at least 2 Å for metals), then converged the lowest candidates, followed each saddle downhill to both its ends by relaxations in short steps, and gave the vibrations, by differences of its forces. Its basis is def2-SVP on H to F, and def2-TZVP on heavier atoms without the main groups' f functions, with diffuse functions on N, chalcogens and halogens. Every structure, vibration and energy here is from DFT or beyond. ", "energies": "Final energies are single points by PySCF, in the def2-TZVPD basis with density fitting, in SMD's continuum of water at 25 °C, with SMD18's radii for Br and I and at least 2 Å for each metal. Elements past Kr have def2's scalar-relativistic core potentials, and there is no other relativity, no spin–orbit coupling and no counterpoise correction. The second continuum is C-PCM, with 1.2 times the van der Waals radii (1.32 Å for H, and at least 2.4 Å for metals) and no surface tensions. The values in a vacuum are on the same structures. There most ions with two or more negative charges don't bind their last electrons, which only the basis holds in. CCSD(T) is a composite estimate of its basis limit in a vacuum, with ωB97M-V's solvation energy added: Hartree–Fock in quadruple zeta, MP2's correlation extrapolated from triple and quadruple zeta (both by PySCF), and Psi4's DLPNO-CCSD(T) less its local MP2 in triple zeta, with its normal cut-offs, but for a tight one on pairs and looser ones on triples. The bases are jun-cc-pV(n+d)Z for H, B to F and Al to Cl, cc-pwCVnZ for the d block, and aug-cc-pwCVnZ less its highest diffuse shell for the heavier p block, with core potentials from Cu on. The d block's outer cores and the heavier p block's d shells are correlated, and other cores are frozen. On 14 small reactions of ours, the local approximation was 0.014 eV (0.6% of their mean size) from canonical CCSD(T) on average, and at most 0.04 eV (3%), and bound every complex a little too weakly.", "charges_and_bond_orders": "Charges, Wiberg's bond orders (both in intrinsic atomic orbitals) and frontier levels are ωB97M-V's in SMD. Atoms are numbered by their lines in that point's own structure, and angles are in degrees.", "free_energies": "A free energy adds to each method's energy the zero-point and thermal terms of a rigid rotor and harmonic oscillator, with Grimme's free-rotor entropy for soft modes, at 1 mol/L. Each state is the lowest arrangement that was found for it, with no symmetry number or entropy of conformers, so values are for one bond. Changes of conformer and of hydrogen bonds, the moves of protons away from an intermediate's centre or within the reactants' and products' complexes, and a metal's uptake of water are all taken to be fast.", "barriers_and_rates": "The barrier is the largest rise in free energy along the path, from the separate reactants, their complex, or any intermediate that is reached before that rise's top. B3LYP-D4, with estimated thermal terms, judges which minima off the path are so reached. But where such a minimum seemed deep enough to raise the barrier, and its way in lay within about 30 kJ/mol of that top, ωB97M-V at 25 °C settles it for all methods. Every method's barrier is along the path that is lowest by ωB97M-V, which needn't be its own lowest. Rates are Eyring's, with no tunnelling or recrossing. The continuum is that of pure water at 25 °C at every temperature, which is a rough stand-in for a hot or concentrated bath, and its own entropy is counted in the energy. Bringing molecules together costs a gas's entropy here, so a barrier from the separate reactants probably grows too fast with temperature, by roughly 15 kJ/mol in 100 K, and these rates give no reliable activation energy."}, "known_errors": "These calculations missed their check against measurements, in every method. On 31 measured rates of molecules in water, ωB97M-V's barriers are 13 kJ/mol (17%) off on average, which is over a hundredfold in rate. It orders 49 of 53 clearly different pairs of molecules' rates rightly, but its differences are about as far off as the measured ones are large. Against 19 etch rates of Si, Ge and their compounds, each taken as one site's barrier, it's 27 kJ/mol (30%) off, and orders only 16 of 21 clear pairs rightly, so it doesn't predict selectivities. Its 22 activation energies are 30 kJ/mol (51%) too low on average. No molecule tested an oxidation, fluoride's attack on Si, or any bond of Si or Ge but Si–O, and nothing tested HfO₂, ZrO₂, a low-k film or any III–V compound but AlN. For Si–O bonds, ωB97M-V's barriers are 13 kJ/mol (19%) too high on average for four methylsiloxanes with H₃O⁺ and OH⁻, but 30 (30%) too low against six etch rates of silica. Water's own path also runs in such a bath, so a barrier above water's doesn't mean that this etchant slows the step. In our own tests, three new searches in place of the one, with an earlier and less thorough way of following them up, moved 102 barriers by 4 kJ/mol (6%) on average, 13 of them by over 10, and by at most 26. Converging and vibrating the structures again in a triple-zeta basis on every atom moved 21 smaller cases' barriers by 1.2 kJ/mol (1.4%) on average, and by at most 4. The forces leave out the grid's response. Adding it, on a finer grid, moved 34 structures' free energies by 0.3 kJ/mol on average (0.4% of a typical barrier), and by at most 3.", "separate_reactants": {"about": "The zero of every level is the cluster alone at 1 mol/L, and the etchant together with its waters at 1 mol/L, each in the continuum.", "cluster": {"centre": "Si2", "centre's_charge": 1.86, "centre's_neighbours": [{"atoms": "Si2–O5", "group": "O(Si), which leaves", "length_ang": 1.635, "bond_order": 0.72, "charge": -1.02, "hydrogen_bonds_accepted": 0}, {"atoms": "Si2–C1", "group": "CH₃", "length_ang": 1.839, "bond_order": 0.8, "charge": -0.94, "angle_from_the_leaving_atom": 112}, {"atoms": "Si2–O3", "group": "OH", "length_ang": 1.648, "bond_order": 0.75, "charge": -0.91, "hydrogen_bonds_accepted": 0, "angle_from_the_leaving_atom": 110}, {"atoms": "Si2–O4", "group": "OH", "length_ang": 1.653, "bond_order": 0.74, "charge": -0.92, "hydrogen_bonds_accepted": 0, "angle_from_the_leaving_atom": 104}], "highest_filled_eV": -10.98, "lowest_empty_eV": 0.73}, "etchant_with_its_waters": {"molecules": "H₃PO₄ + 4 H₂O", "highest_filled_eV": -11.133}}, "mechanism": "associative: the centre takes a new group, and the bond breaks afterwards", "lowest_path_found": [{"point": "the reactants' complex", "molecules": "Si₂CH₈O₃ + H₃PO₄ + 4 H₂O", "free_energy_at_25_C_kJ_per_mol": {"ωB97M-V": 16.7, "PBE0-D3(BJ)": 10.7, "r²SCAN-D4": 9.4, "LC-ωPBE-D3(BJ)": 16.3, "ωB97M-V in C-PCM": 14.5}, "energy_without_thermal_terms_by_ωB97M-V_kJ_per_mol": -49.6, "centre": "Si2", "centre's_charge": 1.84, "centre's_neighbours": [{"atoms": "Si2–O5", "group": "O(Si), which leaves", "length_ang": 1.638, "bond_order": 0.72, "charge": -1.02, "hydrogen_bonds_accepted": 0}, {"atoms": "Si2–C1", "group": "CH₃", "length_ang": 1.839, "bond_order": 0.81, "charge": -0.94, "angle_from_the_leaving_atom": 110}, {"atoms": "Si2–O3", "group": "OH", "length_ang": 1.637, "bond_order": 0.79, "charge": -0.93, "hydrogen_bonds_accepted": 0, "angle_from_the_leaving_atom": 112}, {"atoms": "Si2–O4", "group": "OH", "length_ang": 1.664, "bond_order": 0.7, "charge": -0.88, "hydrogen_bonds_accepted": 1, "angle_from_the_leaving_atom": 105}]}, {"point": "saddle 1", "what": "Between the two ends of its descents, Si2–O13 forms.", "unstable_mode_per_cm": "104i", "that_mode_mostly_changes": ["Si2–O13"], "free_energy_at_25_C_kJ_per_mol": {"ωB97M-V": 78.2, "PBE0-D3(BJ)": 83.1, "r²SCAN-D4": 79.5, "LC-ωPBE-D3(BJ)": 81.4, "ωB97M-V in C-PCM": 80.5}, "energy_without_thermal_terms_by_ωB97M-V_kJ_per_mol": 12.7, "centre": "Si2", "centre's_charge": 1.77, "centre's_neighbours": [{"atoms": "Si2–O5", "group": "O(Si), which leaves", "length_ang": 1.716, "bond_order": 0.6, "charge": -1.0, "hydrogen_bonds_accepted": 1}, {"atoms": "Si2–C1", "group": "CH₃", "length_ang": 1.851, "bond_order": 0.82, "charge": -0.91, "angle_from_the_leaving_atom": 105}, {"atoms": "Si2–O3", "group": "OH", "length_ang": 1.66, "bond_order": 0.73, "charge": -0.86, "hydrogen_bonds_accepted": 1, "angle_from_the_leaving_atom": 95}, {"atoms": "Si2–O4", "group": "OH", "length_ang": 1.685, "bond_order": 0.68, "charge": -0.86, "hydrogen_bonds_accepted": 1, "angle_from_the_leaving_atom": 95}, {"atoms": "Si2–O13", "group": "OH₂", "length_ang": 2.272, "bond_order": 0.22, "charge": -0.75, "hydrogen_bonds_accepted": 0, "angle_from_the_leaving_atom": 172}], "other_imaginary_modes_counted_as_real_per_cm": ["94i"]}, {"point": "intermediate 1", "what": "an adduct", "molecules": "Si₂CH₁₀O₄ + H₃PO₄ + 3 H₂O", "free_energy_at_25_C_kJ_per_mol": {"ωB97M-V": 77.4, "PBE0-D3(BJ)": 78.1, "r²SCAN-D4": 77.5, "LC-ωPBE-D3(BJ)": 77.8, "ωB97M-V in C-PCM": 82.6}, "energy_without_thermal_terms_by_ωB97M-V_kJ_per_mol": 12.0, "centre": "Si2", "centre's_charge": 1.78, "centre's_neighbours": [{"atoms": "Si2–O5", "group": "O(Si), which leaves", "length_ang": 1.745, "bond_order": 0.57, "charge": -1.0, "hydrogen_bonds_accepted": 1}, {"atoms": "Si2–C1", "group": "CH₃", "length_ang": 1.857, "bond_order": 0.81, "charge": -0.92, "angle_from_the_leaving_atom": 100}, {"atoms": "Si2–O3", "group": "OH", "length_ang": 1.661, "bond_order": 0.75, "charge": -0.9, "hydrogen_bonds_accepted": 0, "angle_from_the_leaving_atom": 96}, {"atoms": "Si2–O4", "group": "OH", "length_ang": 1.677, "bond_order": 0.69, "charge": -0.88, "hydrogen_bonds_accepted": 1, "angle_from_the_leaving_atom": 96}, {"atoms": "Si2–O7", "group": "OH₂", "length_ang": 2.168, "bond_order": 0.26, "charge": -0.73, "hydrogen_bonds_accepted": 0, "angle_from_the_leaving_atom": 173}], "imaginary_modes_counted_as_real_per_cm": ["30i"]}, {"point": "saddle 2", "what": "Between the two ends of its descents, Si2–O5 breaks, H27 moves from O10 to O5 and H30 moves from O13 to O14.", "unstable_mode_per_cm": "534i", "that_mode_mostly_changes": ["O10–H27", "O5–H27"], "free_energy_at_25_C_kJ_per_mol": {"ωB97M-V": 94.3, "PBE0-D3(BJ)": 92.6, "r²SCAN-D4": 88.9, "LC-ωPBE-D3(BJ)": 91.1, "ωB97M-V in C-PCM": 101.0}, "energy_without_thermal_terms_by_ωB97M-V_kJ_per_mol": 41.0, "centre": "Si2", "centre's_charge": 1.77, "centre's_neighbours": [{"atoms": "Si2–O5", "group": "OH(Si), which leaves", "length_ang": 1.932, "bond_order": 0.4, "charge": -0.91, "hydrogen_bonds_accepted": 0}, {"atoms": "Si2–C1", "group": "CH₃", "length_ang": 1.859, "bond_order": 0.81, "charge": -0.92, "angle_from_the_leaving_atom": 92}, {"atoms": "Si2–O3", "group": "OH", "length_ang": 1.657, "bond_order": 0.76, "charge": -0.9, "hydrogen_bonds_accepted": 0, "angle_from_the_leaving_atom": 91}, {"atoms": "Si2–O4", "group": "OH", "length_ang": 1.684, "bond_order": 0.68, "charge": -0.87, "hydrogen_bonds_accepted": 1, "angle_from_the_leaving_atom": 89}, {"atoms": "Si2–O13", "group": "OH₂", "length_ang": 1.864, "bond_order": 0.43, "charge": -0.72, "hydrogen_bonds_accepted": 0, "angle_from_the_leaving_atom": 175}], "other_changing_bonds": [{"atoms": "O5–H27", "length_ang": 1.175, "bond_order": 0.44}, {"atoms": "O10–H27", "length_ang": 1.24, "bond_order": 0.39}]}, {"point": "the products' complex", "molecules": "SiCH₆O₃ + H₃PO₄ + SiH₄O + 3 H₂O", "free_energy_at_25_C_kJ_per_mol": {"ωB97M-V": 31.2, "PBE0-D3(BJ)": 24.1, "r²SCAN-D4": 22.6, "LC-ωPBE-D3(BJ)": 30.9, "ωB97M-V in C-PCM": 31.3}, "energy_without_thermal_terms_by_ωB97M-V_kJ_per_mol": -30.8, "centre": "Si2", "centre's_charge": 1.83, "centre's_neighbours": [{"atoms": "Si2–O5", "group": "OH(Si), which leaves", "length_ang": 3.793, "bond_order": 0, "charge": -0.87, "hydrogen_bonds_accepted": 2}, {"atoms": "Si2–C1", "group": "CH₃", "length_ang": 1.839, "bond_order": 0.82, "charge": -0.94}, {"atoms": "Si2–O3", "group": "OH", "length_ang": 1.644, "bond_order": 0.77, "charge": -0.93, "hydrogen_bonds_accepted": 0}, {"atoms": "Si2–O4", "group": "OH", "length_ang": 1.645, "bond_order": 0.76, "charge": -0.92, "hydrogen_bonds_accepted": 0}, {"atoms": "Si2–O15", "group": "OH", "length_ang": 1.666, "bond_order": 0.69, "charge": -0.89, "hydrogen_bonds_accepted": 1}], "imaginary_modes_counted_as_real_per_cm": ["101i"]}], "barrier": {"at_25_C_kJ_per_mol": {"ωB97M-V": 94.3, "PBE0-D3(BJ)": 92.6, "r²SCAN-D4": 88.9, "LC-ωPBE-D3(BJ)": 91.1}, "range_over_the_methods_kJ_per_mol": 12.1, "that_range_as_percent_of_ωB97M-V's_barrier": 13, "by_ωB97M-V_it_runs": "from the separate reactants to saddle 2", "its_parts_by_ωB97M-V_kJ_per_mol": {"energy_in_a_vacuum": 42.5, "the_continuum": -1.6, "zero_point_energy": 0.4, "thermal_enthalpy": 0.4, "minus_T_times_entropy": 52.5}, "the_same_rise_by_the_structures'_B3LYP-D4_kJ_per_mol": 96.8}, "rates": [{"celsius": 25, "barrier_by_ωB97M-V_kJ_per_mol": 94.3, "log10_of_the_rate_per_second_with_1_mol_per_L_of_etchant": {"ωB97M-V": -3.7, "PBE0-D3(BJ)": -3.4, "r²SCAN-D4": -2.8, "LC-ωPBE-D3(BJ)": -3.2, "ωB97M-V in C-PCM": -4.9}, "log10_of_the_dilute_rate_constant_from_the_separate_reactants_by_ωB97M-V_L_per_mol_s": -3.7}, {"celsius": 80, "barrier_by_ωB97M-V_kJ_per_mol": 104.6, "log10_of_the_rate_per_second_with_1_mol_per_L_of_etchant": {"ωB97M-V": -2.6, "PBE0-D3(BJ)": -2.4, "r²SCAN-D4": -1.8, "LC-ωPBE-D3(BJ)": -2.1, "ωB97M-V in C-PCM": -3.6}}, {"celsius": 160, "barrier_by_ωB97M-V_kJ_per_mol": 119.6, "log10_of_the_rate_per_second_with_1_mol_per_L_of_etchant": {"ωB97M-V": -1.5, "PBE0-D3(BJ)": -1.3, "r²SCAN-D4": -0.8, "LC-ωPBE-D3(BJ)": -1.1, "ωB97M-V in C-PCM": -2.3}}], "another_path": {"mechanism": "direct: no adduct of the new group was found to lie on the path", "points": ["the reactants' complex", {"point": "saddle 3", "what": "Between the two ends of its descents, Si2–O7 forms, Si2–O5 breaks, H24 moves from O7 to O14 and H28 moves from O11 to O5.", "unstable_mode_per_cm": "133i", "that_mode_mostly_changes": ["Si2–O5", "O14–H24"], "free_energy_at_25_C_kJ_per_mol": {"ωB97M-V": 102.2, "PBE0-D3(BJ)": 99.6, "r²SCAN-D4": 96.7, "LC-ωPBE-D3(BJ)": 100.7, "ωB97M-V in C-PCM": 116.0}, "energy_without_thermal_terms_by_ωB97M-V_kJ_per_mol": 38.6, "centre": "Si2", "centre's_charge": 1.8, "centre's_neighbours": [{"atoms": "Si2–O5", "group": "OH(Si), which leaves", "length_ang": 2.234, "bond_order": 0.23, "charge": -0.88, "hydrogen_bonds_accepted": 0}, {"atoms": "Si2–C1", "group": "CH₃", "length_ang": 1.846, "bond_order": 0.82, "charge": -0.93, "angle_from_the_leaving_atom": 88}, {"atoms": "Si2–O3", "group": "OH", "length_ang": 1.645, "bond_order": 0.77, "charge": -0.9, "hydrogen_bonds_accepted": 0, "angle_from_the_leaving_atom": 84}, {"atoms": "Si2–O4", "group": "OH", "length_ang": 1.651, "bond_order": 0.73, "charge": -0.88, "hydrogen_bonds_accepted": 1, "angle_from_the_leaving_atom": 85}, {"atoms": "Si2–O7", "group": "OH₂", "length_ang": 1.799, "bond_order": 0.49, "charge": -0.71, "hydrogen_bonds_accepted": 0, "angle_from_the_leaving_atom": 172}], "other_changing_bonds": [{"atoms": "O5–H28", "length_ang": 1.035, "bond_order": 0.63}, {"atoms": "O7–H24", "length_ang": 1.083, "bond_order": 0.55}, {"atoms": "O11–H28", "length_ang": 1.489, "bond_order": 0.2}, {"atoms": "O14–H24", "length_ang": 1.386, "bond_order": 0.28}]}, "the products' complex"], "barrier_at_25_C_kJ_per_mol": {"ωB97M-V": 102.2, "PBE0-D3(BJ)": 99.6, "r²SCAN-D4": 96.7, "LC-ωPBE-D3(BJ)": 100.7, "ωB97M-V in C-PCM": 116.0}}, "net_reaction": {"about": "That bond's reaction with the neutral reagent, between separate molecules in the continuum with no explicit water, each at 1 mol/L but for water, which is pure. Against eight measured equilibria, ωB97M-V's net reactions are 28 kJ/mol (109%) too favourable for the four in which HF replaces a borate's OH, and 6 (47%) off on average for the rest.", "smiles": "C[Si](O)(O)O[SiH3] + O >> C[Si](O)(O)O + O[SiH3]", "free_energy_at_25_C_kJ_per_mol": {"ωB97M-V": 4.8, "PBE0-D3(BJ)": 5.0, "r²SCAN-D4": 4.0, "LC-ωPBE-D3(BJ)": 6.6, "CCSD(T)": 6.9, "ωB97M-V in C-PCM": 5.6}, "energy_without_thermal_terms_by_ωB97M-V_kJ_per_mol": 19.6}, "other_saddles_or_held_points": {"about": "These are the structures' own B3LYP-D4 energies, with no thermal terms, above the reactants' complex. None is on the paths above.", "list": [{"between": ["intermediate 1", "an adduct"], "is_a_saddle": true, "energy_kJ_per_mol": 81.8, "changing_bonds_ang": ["O–H 1.29", "O–H 1.15"]}, {"between": ["the products' complex", "an adduct"], "is_a_saddle": true, "energy_kJ_per_mol": 87.0, "changing_bonds_ang": ["Si–O 1.94", "O–H 1.24", "O–H 1.18"]}, {"between": ["the products' complex", "an adduct"], "is_a_saddle": true, "energy_kJ_per_mol": 88.3, "changing_bonds_ang": ["Si–O 2.15", "O–H 1.06", "O–H 1.45"]}, {"between": ["the reactants' complex", "an adduct"], "is_a_saddle": true, "energy_kJ_per_mol": 88.8, "changing_bonds_ang": ["O–H 1.26", "O–H 1.49", "O–H 1.05", "O–H 1.17"]}, {"between": ["intermediate 1", "an adduct"], "is_a_saddle": true, "energy_kJ_per_mol": 91.1, "changing_bonds_ang": ["O–H 1.12", "O–H 1.31"]}]}, "starts_in_the_search": 9406, "series": ["Si–OSiH₃, with OH or CH₃ on the centre, in which what changes is the number of CH₃ groups on the centre", "Si(OH)₂R–OSiH₃, in which what changes is the group R on the centre", "Si(CH₃)(OH)₂–OSiH₃ with each etchant"], "structures_ang": {"the separate cluster": ["C -0.397 -0.706 -1.971", "Si 0.187 -0.639 -0.228", "O 1.637 -1.423 -0.179", "O -0.876 -1.294 0.856", "O 0.368 0.902 0.288", "Si 0.000 2.008 1.450", "H -0.552 -1.749 -2.290", "H -1.351 -0.166 -2.078", "H 0.341 -0.245 -2.646", "H 2.095 -1.509 0.671", "H -1.137 -2.221 0.750", "H 0.542 1.575 2.761", "H 0.614 3.298 1.059", "H -1.471 2.168 1.558"], "the reactants' complex": ["C 3.872 2.111 0.307", "Si 2.353 1.148 -0.077", "O 2.551 0.346 -1.491", "O 1.993 0.063 1.132", "O 1.060 2.151 -0.130", "Si -0.366 2.580 -0.828", "O 1.835 -2.583 0.487", "O -0.579 -2.563 1.548", "P -1.248 -1.176 1.219", "O -2.627 -1.297 1.920", "O -0.470 -0.066 2.024", "O -1.296 -0.885 -0.247", "O -4.454 0.287 1.133", "O -3.462 0.344 -1.376", "O 0.763 -1.658 -1.820", "H 4.743 1.442 0.398", "H 3.754 2.655 1.257", "H 4.081 2.846 -0.487", "H 1.903 -0.368 -1.719", "H 2.127 -0.902 0.957", "H -0.296 4.017 -1.187", "H -1.472 2.374 0.134", "H -0.601 1.780 -2.053", "H 2.456 -3.325 0.546", "H 1.601 -2.468 -0.466", "H 0.358 -2.664 1.189", "H -3.382 -0.655 1.617", "H 0.481 0.065 1.715", "H -4.237 0.357 0.164", "H -5.333 -0.122 1.178", "H -2.648 -0.114 -1.054", "H -3.882 -0.281 -1.986", "H -0.063 -1.393 -1.340", "H 0.487 -2.048 -2.662"], "saddle 1": ["C -2.051 1.638 0.239", "Si -0.845 0.262 -0.043", "O 0.454 0.479 -1.054", "O -0.583 -0.876 1.172", "O -1.664 -0.823 -1.089", "Si -2.717 -0.663 -2.354", "O 2.720 1.967 -0.842", "O 1.513 -2.379 0.546", "P 1.322 -2.867 -0.950", "O -0.226 -3.132 -1.138", "O 1.701 -1.657 -1.882", "O 2.126 -4.064 -1.244", "O 0.459 1.476 1.367", "O 2.923 0.169 1.303", "O -0.703 1.525 3.851", "H -1.634 2.588 -0.128", "H -3.010 1.459 -0.269", "H -2.252 1.756 1.314", "H 1.176 1.125 -0.865", "H -1.267 -1.564 1.214", "H -2.609 -1.887 -3.181", "H -2.372 0.528 -3.168", "H -4.105 -0.522 -1.852", "H 3.198 1.967 -1.687", "H 2.732 2.889 -0.540", "H 0.756 -1.823 0.903", "H -0.814 -2.325 -1.134", "H 1.237 -0.789 -1.643", "H 0.044 1.508 2.264", "H 1.322 1.014 1.491", "H 2.675 -0.715 0.978", "H 3.064 0.703 0.494", "H -1.279 0.750 3.949", "H -1.295 2.284 3.977"], "intermediate 1": ["C 0.966 2.672 -1.141", "Si 0.022 1.228 -0.454", "O -1.631 1.100 -0.557", "O 0.717 0.372 0.810", "O 0.362 0.039 -1.686", "Si 1.192 -0.027 -3.110", "O -0.611 2.574 1.123", "O -0.546 -1.830 1.470", "P -0.349 -2.927 0.343", "O 1.188 -3.258 0.280", "O -0.757 -2.261 -1.025", "O -1.152 -4.131 0.616", "O -3.139 -0.963 2.189", "O -2.579 1.666 2.679", "O 2.871 -1.217 0.225", "H 1.968 2.345 -1.464", "H 0.445 3.064 -2.030", "H 1.091 3.497 -0.428", "H -1.927 0.478 -1.238", "H 1.542 -0.112 0.564", "H 2.652 0.092 -2.869", "H 0.763 1.057 -4.026", "H 0.904 -1.343 -3.727", "H -1.322 2.207 1.724", "H 0.121 2.830 1.706", "H -0.086 -0.944 1.300", "H 1.832 -2.488 0.228", "H -0.299 -1.402 -1.283", "H -3.705 -1.047 1.406", "H -2.276 -1.337 1.914", "H -2.794 0.712 2.516", "H -2.376 1.723 3.625", "H 3.545 -1.282 0.921", "H 3.364 -1.086 -0.601"], "saddle 2": ["C -1.896 2.161 -0.106", "Si -0.630 0.800 -0.044", "O 0.746 0.756 -0.966", "O -0.844 -0.480 1.029", "O -1.578 -0.225 -1.379", "Si -2.430 0.264 -2.732", "O 3.374 -1.575 0.901", "O 0.769 -2.574 0.425", "P 0.412 -2.982 -1.084", "O -1.032 -2.578 -1.360", "O 1.254 -1.959 -2.000", "O 0.798 -4.394 -1.305", "O 0.398 1.693 1.229", "O 2.824 0.947 1.758", "O -0.835 2.147 3.516", "H -1.808 2.718 -1.054", "H -2.915 1.750 -0.053", "H -1.768 2.883 0.712", "H 0.798 0.060 -1.641", "H -1.661 -0.988 0.908", "H -1.716 1.383 -3.388", "H -3.793 0.698 -2.351", "H -2.504 -0.904 -3.638", "H 2.503 -1.988 0.723", "H 3.824 -1.570 0.042", "H 0.246 -1.792 0.758", "H -1.322 -1.372 -1.366", "H 2.220 -2.058 -1.932", "H -0.041 1.878 2.112", "H 1.346 1.371 1.409", "H 3.048 0.040 1.419", "H 3.452 1.544 1.323", "H -0.518 2.932 3.991", "H -0.720 1.415 4.143"], "the products' complex": ["C -2.689 2.283 -2.408", "Si -1.284 1.449 -1.563", "O 0.138 2.016 -2.162", "O -1.439 -0.177 -1.757", "O 0.957 -1.601 -1.324", "Si 1.349 -2.784 -2.435", "O 0.627 3.106 1.260", "O -0.952 -0.167 1.784", "P 0.544 -0.549 2.062", "O 1.508 0.536 1.714", "O 0.631 -0.928 3.570", "O 0.830 -1.906 1.312", "O -0.971 -2.731 4.486", "O 2.190 0.684 -0.914", "O -1.307 1.724 0.080", "H -2.665 2.093 -3.493", "H -3.649 1.915 -2.015", "H -2.647 3.372 -2.246", "H 0.961 1.638 -1.770", "H -0.661 -0.739 -1.547", "H 1.257 -2.239 -3.810", "H 2.723 -3.285 -2.191", "H 0.362 -3.867 -2.239", "H 1.011 2.244 1.550", "H 0.373 3.562 2.077", "H -1.115 0.559 1.085", "H 2.055 0.698 0.067", "H -0.015 -1.641 3.910", "H -1.862 -2.375 4.636", "H -1.098 -3.450 3.845", "H 1.522 -0.771 -1.274", "H 3.140 0.800 -1.069", "H -0.663 2.383 0.467", "H 0.837 -1.848 0.310"], "saddle 3": ["C 1.034 2.620 -1.036", "Si -0.036 1.406 -0.147", "O -1.581 1.071 -0.604", "O 0.704 0.344 0.876", "O 0.487 -0.077 -1.734", "Si 1.177 0.026 -3.246", "O -0.678 2.471 1.152", "O -0.684 -1.895 1.455", "P -0.347 -2.981 0.305", "O 1.187 -3.366 0.563", "O -0.470 -2.306 -1.044", "O -1.179 -4.186 0.569", "O -3.208 -0.788 1.835", "O -2.624 1.732 2.479", "O 2.820 -1.222 0.207", "H 2.024 2.190 -1.253", "H 0.571 2.922 -1.989", "H 1.182 3.527 -0.431", "H -1.684 0.448 -1.337", "H 1.497 -0.150 0.548", "H 2.627 0.309 -3.118", "H 0.530 1.119 -4.006", "H 0.975 -1.270 -3.934", "H -1.521 2.141 1.748", "H -0.037 2.909 1.737", "H -0.199 -1.035 1.330", "H 1.823 -2.622 0.394", "H 0.130 -1.003 -1.441", "H -3.676 -1.277 2.529", "H -2.361 -1.273 1.703", "H -2.849 0.776 2.276", "H -2.422 1.762 3.428", "H 3.549 -1.184 0.847", "H 3.241 -1.140 -0.664"]}, "run_times": ["search by a learned potential (OrbMol-v2) plus a model of solvation (34 atoms): 912 s on 32 vCPUs (AMD EPYC).", "convergence of saddles, with the descents to their ends, by B3LYP-D4 in C-PCM water, in PySCF, 9 runs (34 atoms): 485 to 2,728 s each on 16 vCPUs (AMD EPYC, Intel Xeon).", "relaxation of the lowest candidates by B3LYP-D4 in C-PCM water, in PySCF, 6 runs (34 atoms): 57 to 817 s each on 16 vCPUs (AMD EPYC, Intel Xeon).", "vibrations by B3LYP-D4 in C-PCM water, in PySCF, 7 runs (34 atoms): 957 to 1,477 s each on 32 vCPUs (AMD EPYC, Intel Xeon).", "def2-TZVPD single points in PySCF, in four functionals in SMD water, and in ωB97M-V also in C-PCM and a vacuum, 14 runs (34 atoms): 968 to 1,528 s each on 8 vCPUs (AMD EPYC, Intel Xeon).", "search by a learned potential (OrbMol-v2) plus a model of solvation, 4 runs (11 to 20 atoms): 84 to 636 s each on 16 vCPUs (AMD EPYC, Intel Xeon).", "relaxation of the lowest candidates by B3LYP-D4 in C-PCM water, in PySCF, 4 runs (3 to 14 atoms): 17 to 193 s each on 4 vCPUs (AMD EPYC).", "vibrations by B3LYP-D4 in C-PCM water, in PySCF, 4 runs (3 to 14 atoms): 7 to 393 s each on 4 vCPUs (AMD EPYC).", "relaxation of the lowest candidates by B3LYP-D4 in C-PCM water, in PySCF, 2 runs (20 atoms): 146 to 182 s each on 8 vCPUs (AMD EPYC).", "vibrations by B3LYP-D4 in C-PCM water, in PySCF, 2 runs (20 atoms): 343 to 352 s each on 16 vCPUs (AMD EPYC, Intel Xeon).", "def2-TZVPD single points in PySCF, in four functionals in SMD water, and in ωB97M-V also in C-PCM and a vacuum, 6 runs (3 to 20 atoms): 18 to 464 s each on 4 vCPUs (AMD EPYC, Intel Xeon).", "search by a learned potential (OrbMol-v2) plus a model of solvation, 2 runs (3 to 6 atoms): 10 to 18 s each on 4 vCPUs (AMD EPYC)."]}